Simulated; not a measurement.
{"subject": "InGaZnO₄ with Zr on 11.1% of the Ga sites (1.4×10²¹ cm⁻³)", "series": ["Dopants on 11.1% of the Ga sites of InGaZnO₄ (1.4×10²¹ cm⁻³)", "Zr on Ga in InGaZnO₄"], "host": {"name": "InGaZnO₄", "space_group": "R3m", "conventional_vectors_ang": {"a": [-1.655, 2.867, 0.0], "b": [3.311, 0.0, 0.0], "c": [0.0, 0.0, -25.765]}, "about": "Its lattice was relaxed beforehand in our DFT code, with r²SCAN. It's a crystal with its Ga and Zn in separate layers. Real IGZO has those mixed, and in transistors is mostly amorphous.", "conduction_edge_at": "Γ", "valence_edge_at": "0.33 of the way from Γ to Z"}, "cell": {"about": "One neutral dopant in a periodic cell with the undoped lattice, so the dopants form an ordered array, all of them substitutional, with no pairs, clusters or compensating defects. It doesn't show whether so much can be dissolved, or how much of it would be active in a real sample. In particular, one neutral dopant can't form a negative DX centre by taking another's electron.", "formula": "Zn9In9Ga8O36Zr", "nearest_dopants_apart_ang": 9.9, "vectors_ang": [[-4.966, 8.601, 0.0], [9.932, 0.0, 0.0], [4.966, -0.956, -8.588]]}, "structure": {"method": "r²SCAN in VASP 6.6.1 (our patched build), on a k-mesh of 3×3×3, through Γ, with our own optimiser. PBEsol first relaxed 6 starts with no symmetry in a cell of 63 atoms: the dopant on its site, with its neighbours moved out or in, with a bond broken in either of two ways, and shaken. r²SCAN then relaxed the lowest few there, each with the symmetry that it nearly had, and the best once more with no symmetry and a bond stretched. A form with less symmetry is taken only if it's lower by about 0.03 eV. In r²SCAN, a dopant whose valence differs from the replaced atom's began with a moment, and unless one is given lost it, or was lower without it. A hybrid's own relaxation, which wasn't run, might trap a carrier that this leaves free.", "site": "Ga site, beside 5 O", "point_group": "m", "dopant's_move_ang": 0.02, "bonds_ang": ["O 1.985", "O 1.987", "O 1.987", "O 2.063", "O 2.074"], "the_replaced_atom's_bonds_ang": ["O 1.911", "O 1.911", "O 1.911", "O 1.954", "O 1.971"], "atoms_near_the_dopant_ang": ["Zr 0.000 0.000 0.000", "O 0.000 -1.985 0.006", "O -1.719 0.996 0.010", "O 1.720 0.996 0.010", "O 0.000 -0.006 2.063", "O 0.000 -0.002 -2.074", "Zn -1.701 0.993 -2.568", "Zn 1.701 0.993 -2.568", "Zn 0.000 -1.971 -2.587", "Ga 1.685 -2.901 0.031", "Ga -1.685 -2.901 0.031", "Ga 3.357 -0.009 0.030", "Ga -3.357 -0.009 0.030", "Ga -1.670 2.917 0.034", "Ga 1.671 2.917 0.034", "In -1.668 0.966 3.113", "In 1.668 0.966 3.113", "In 0.000 -1.931 3.144", "O 3.311 -1.912 0.001", "O -3.311 -1.912 0.001", "O 0.000 3.825 -0.007", "O 3.303 0.005 -1.941", "O -3.303 0.005 -1.941", "O 1.647 -2.867 -1.940", "O -1.647 -2.867 -1.940", "O 1.637 -2.848 1.978", "O -1.638 -2.848 1.978", "O 3.294 0.005 1.972", "O -3.294 0.005 1.972", "O -1.661 2.868 -1.937", "O 1.661 2.868 -1.937", "O -1.644 2.855 1.977", "O 1.644 2.855 1.977"], "notes": ["This cell's shape keeps only a mirror of the crystal's symmetry."]}, "lattice_strain": {"method": "r²SCAN in VASP 6.6.1 (our patched build): the doped cell's stress, less the undoped cell's and corrected for the plane waves' cutoff and the forces left on its atoms, over the host's stiffness. This is the strain that would free the cell, to first order, averaged over the dopant's orientations. It includes the free carriers' own effect. The bands below are at the undoped lattice, and the gap's further change is the undoped host's under this strain, in r²SCAN.", "known_error": "Against measured lattices, for 17 dopants in Si, Ge, diamond, GaAs, GaSb and two oxides, the median error in the strain over the dopants' density was 0.25 Å³, or 9%, with every sign right, which passed our check. In those oxides, Nb's in SrTiO₃ was 1% too large, and Sn's in In₂O₃ 37% too small. It has no layered host.", "mean_linear_strain_percent": 0.637, "by_axis_percent": {"across c": 0.658, "along c": 0.596}, "linear_strain_over_the_dopants'_density_ang3": 4.68, "gap's_further_change_eV": -0.073}, "bands": {"method": "Each method is a self-consistent run in VASP 6.6.1 (our patched build) on the structure above, with a Gaussian smearing of 0.08 eV and no spin–orbit coupling. Our own script unfolds its orbitals by projecting them on the host's Bloch states. A doped cell's band edge is where most of the weight of the host's edge state has gone, so the dopant's own states may lie in the gap beyond it. Where the dopant splits degenerate states, an edge or valley is the mean of those that fold onto one k-point of the cell. Changes are from the same cell with no dopant, and an edge's own shift is against the mean potential at the cores of the host's atoms beyond the dopant's neighbours. A share on an atom is that of the weight within all the atoms' spheres. Carriers count as free where over half of their orbital (or 35%, if that gives a whole number of them) lies on the host's few states nearest the edge, or nearly all on its nearest dozen, and the edge itself holds some. Two filled orbitals that share one such state evenly count as one. The plane waves reach 430 eV, with the PAW files Ga_d_GW, In_d_GW, O_GW, Zn_GW and Zr_sv. The undoped host's Fermi surface for that many carriers comes from fine k-meshes of its primitive cell, in the same method, at 0 K, and gives the rigid bands' values. The unfolded band's shift and slope at one pair of k-points then give the values with the dopant, and those with the same carriers in a uniform background in its place. Those points lie away from the array's Bragg planes, on HSE06's surface for the nearest of 0.5, 1, 2 or 3 carriers in the cell. An ordered array also slows an orbital just by mixing in the host's states that it folds nearby, as a random alloy wouldn't. So the slope is divided by that which the same mixture of up to 14 of the nearest would have in the rigid bands. The Fermi level and the edges keep the array's repulsion between those states, except among nearly level ones, whose mean is taken. The optical mass is ne²/ε₀ωp², with ωp unscreened, so a measured plasma edge lies lower by about √ε∞. It has no enhancement by phonons. None of these functionals has the carriers' dynamical screening, which narrows a real doped crystal's gap, and only the hybrid has part of their exchange. The absorption edge is the lowest vertical transition that the carriers don't block, whether or not it's allowed, with no excitons or band tails. The band that holds no carriers is taken to shift as its edge does. The array folds host states near the conduction edge onto each other, and the dopant's self-consistent potential mixes them. The scattering potential is the root-mean-square matrix element between those that first become nearly level, about 1.51 eV from the edge and 0.73 Å⁻¹ apart, times the cell's volume. Where a second band is nearly level at the same wavevector, the mean includes the element with it too, which may be zero by symmetry. In the Born approximation the rate of scattering between them goes as its square. It isn't a mobility, and says nothing of scattering between other states. It's left out where the dopant mixes them strongly with further levels. Levels are from the doped cell's valence edge, and their ranges are over the k-points that were run. The dopant's own are the states with over a quarter of their weight on it, within the energies that were looked at.", "known_error": "The masses missed our check against measured plasma energies: for 10 pairs of host and dopant, HSE06's median error was 32%, and the meta-GGAs' 19 to 34%. In HSE06, Mo in In₂O₃ got no mass, and counts as a miss. P in Ge was within 1%, Sn in In₂O₃ about 10% too light, C in GaAs 45% too heavy, and Nb in SrTiO₃ 65% too light. Two labs' masses for Al in ZnO themselves differ by a factor of 1.8. The rise of the absorption edge, or of the Fermi level over the valence edge, missed our check: for 10 donors in oxides and GaN, HSE06's was always above the measured one, by a median of 0.24 eV, or 82%, and the meta-GGAs' by 0.23 to 0.29 eV. It had the right order in 39 of the 41 pairs of one lab's samples that differ by over 0.05 eV. The gap's narrowing by carriers missed our check: for Si in β-Ga₂O₃ and Zn in GaAs, HSE06 gave only about 12% of that inferred from measurements, and the meta-GGAs about 5%. In our tests on F in ZnO and Al in Si, a cutoff of 620 eV with finer grids moved the meta-GGAs' change of gap, Fermi level and mass by at most 1%. For Al in 54 atoms of Si, a finer k-mesh moved HSE06's by 3%, 1% and under 1%. The array's shape matters. For 147 dopants in two shapes of cell, scaled to one concentration, r²SCAN's change of gap differed by a median of 0.012 eV (28% of it), and for one in ten by over 0.04 eV, or more than its own size. Between two shapes of cell, for 120 donors and acceptors in r²SCAN, the dopant's effect on the Fermi level differed by a median of 0.006 eV (2% of its depth), and for one in ten by over 0.04 eV (9%). Its effect on the mass differed by under 4% of the mass for nine in ten.", "HSE06, a screened hybrid": {"k_mesh": "2×2×2, shifted off Γ", "spin": "It was run without spin.", "outcome": "Each dopant gives 1 free electron to the host's conduction band, or 1.4×10²¹ cm⁻³.", "undoped_gap_eV": 2.995, "gap_change_eV": -0.028, "conduction_edge": {"shift_eV": -0.079, "weight_kept_percent": 96, "on_the_dopant_percent": 0.9}, "valence_edge": {"shift_eV": -0.052, "weight_kept_percent": 95, "on_the_dopant_percent": 0.2}, "free_electrons": {"with_the_dopant": {"fermi_level_above_the_conduction_edge_eV": 1.321, "fermi_level_above_the_valence_edge_eV": 4.288, "absorption_edge's_rise_eV": 1.302, "optical_mass_in_electron_masses": 0.448, "unscreened_plasma_energy_eV": 2.05}, "undoped_in_a_uniform_background": {"gap_change_eV": -0.13, "fermi_level_above_the_conduction_edge_eV": 1.374, "absorption_edge's_rise_eV": 1.253, "optical_mass_in_electron_masses": 0.441, "unscreened_plasma_energy_eV": 2.06}, "undoped_with_rigid_bands": {"fermi_level_above_the_conduction_edge_eV": 1.329, "absorption_edge's_rise_eV": 1.338, "optical_mass_in_electron_masses": 0.453, "optical_mass_by_axis": {"across c": 0.424, "along c": 0.526}, "unscreened_plasma_energy_eV": 2.04, "states_at_the_fermi_level_per_eV_cm3": 2e+21}}, "band_at_the_fermi_surface": {"slope_over_the_undoped_band's": 1.01, "with_only_the_seven_nearest_put_down_to_the_array": 1.01, "with_the_array's_own_slowing": 1.0, "weight_kept_percent": 96, "on_the_dopant_percent": 1.0, "mostly_in_its_shell": "d", "on_the_replaced_atom_when_undoped_percent": 1.8}, "scattering_potential_for_electrons_eV_ang3": 50.0, "dopant's_own_levels": [{"shell": "d", "lies": "in the conduction band", "mean_eV": 6.28, "range_eV": [6.15, 6.59], "filled_percent": 0, "on_the_dopant_percent": 59}], "energies_looked_at_eV": [-1.1, 6.5]}, "r²SCAN, a meta-GGA": {"k_mesh": "5×5×5, through Γ", "spin": "It was run without spin.", "outcome": "Each dopant gives 1 free electron to the host's conduction band, or 1.4×10²¹ cm⁻³.", "undoped_gap_eV": 1.749, "gap_change_eV": 0.114, "conduction_edge": {"shift_eV": 0.06, "weight_kept_percent": 96, "on_the_dopant_percent": 0.9}, "valence_edge": {"shift_eV": -0.054, "weight_kept_percent": 96, "on_the_dopant_percent": 0.2}, "free_electrons": {"with_the_dopant": {"fermi_level_above_the_conduction_edge_eV": 1.286, "fermi_level_above_the_valence_edge_eV": 3.148, "absorption_edge's_rise_eV": 1.408, "optical_mass_in_electron_masses": 0.471, "unscreened_plasma_energy_eV": 2.0}, "undoped_in_a_uniform_background": {"gap_change_eV": -0.002, "fermi_level_above_the_conduction_edge_eV": 1.344, "absorption_edge's_rise_eV": 1.351, "optical_mass_in_electron_masses": 0.463, "unscreened_plasma_energy_eV": 2.01}, "undoped_with_rigid_bands": {"fermi_level_above_the_conduction_edge_eV": 1.338, "absorption_edge's_rise_eV": 1.346, "optical_mass_in_electron_masses": 0.464, "optical_mass_by_axis": {"across c": 0.444, "along c": 0.512}, "unscreened_plasma_energy_eV": 2.01, "states_at_the_fermi_level_per_eV_cm3": 2.1e+21}}, "band_at_the_fermi_surface": {"slope_over_the_undoped_band's": 0.99, "with_only_the_seven_nearest_put_down_to_the_array": 0.98, "with_the_array's_own_slowing": 0.97, "weight_kept_percent": 96, "on_the_dopant_percent": 1.0, "mostly_in_its_shell": "d", "on_the_replaced_atom_when_undoped_percent": 1.8}, "scattering_potential_for_electrons_eV_ang3": 50.0, "dopant's_own_levels": [{"shell": "d", "lies": "in the conduction band", "mean_eV": 4.94, "range_eV": [4.64, 5.21], "filled_percent": 0, "on_the_dopant_percent": 56}], "energies_looked_at_eV": [-1.2, 5.4]}, "TASK, a meta-GGA made for band gaps": {"k_mesh": "5×5×5, through Γ", "spin": "It was run without spin.", "outcome": "Each dopant gives 1 free electron to the host's conduction band, or 1.4×10²¹ cm⁻³.", "undoped_gap_eV": 2.672, "gap_change_eV": 0.086, "conduction_edge": {"shift_eV": 0.022, "weight_kept_percent": 96, "on_the_dopant_percent": 0.8}, "valence_edge": {"shift_eV": -0.064, "weight_kept_percent": 96, "on_the_dopant_percent": 0.2}, "free_electrons": {"with_the_dopant": {"fermi_level_above_the_conduction_edge_eV": 1.21, "fermi_level_above_the_valence_edge_eV": 3.967, "absorption_edge's_rise_eV": 1.307, "optical_mass_in_electron_masses": 0.479, "unscreened_plasma_energy_eV": 1.98}, "undoped_in_a_uniform_background": {"gap_change_eV": -0.034, "fermi_level_above_the_conduction_edge_eV": 1.262, "absorption_edge's_rise_eV": 1.239, "optical_mass_in_electron_masses": 0.47, "unscreened_plasma_energy_eV": 2.0}, "undoped_with_rigid_bands": {"fermi_level_above_the_conduction_edge_eV": 1.249, "absorption_edge's_rise_eV": 1.26, "optical_mass_in_electron_masses": 0.474, "optical_mass_by_axis": {"across c": 0.443, "along c": 0.549}, "unscreened_plasma_energy_eV": 1.99, "states_at_the_fermi_level_per_eV_cm3": 2.1e+21}}, "band_at_the_fermi_surface": {"slope_over_the_undoped_band's": 0.99, "with_only_the_seven_nearest_put_down_to_the_array": 0.98, "with_the_array's_own_slowing": 0.97, "weight_kept_percent": 96, "on_the_dopant_percent": 1.1, "mostly_in_its_shell": "d", "on_the_replaced_atom_when_undoped_percent": 2.1}, "scattering_potential_for_electrons_eV_ang3": 57.0, "dopant's_own_levels": [{"shell": "d", "lies": "in the conduction band", "mean_eV": 5.58, "range_eV": [5.25, 5.95], "filled_percent": 0, "on_the_dopant_percent": 61}], "energies_looked_at_eV": [-1.2, 6.3]}, "LAK, a meta-GGA made for gaps and bonding": {"k_mesh": "5×5×5, through Γ", "spin": "It was run without spin.", "outcome": "Each dopant gives 1 free electron to the host's conduction band, or 1.4×10²¹ cm⁻³.", "undoped_gap_eV": 1.981, "gap_change_eV": 0.129, "conduction_edge": {"shift_eV": 0.074, "weight_kept_percent": 96, "on_the_dopant_percent": 0.9}, "valence_edge": {"shift_eV": -0.055, "weight_kept_percent": 96, "on_the_dopant_percent": 0.2}, "free_electrons": {"with_the_dopant": {"fermi_level_above_the_conduction_edge_eV": 1.257, "fermi_level_above_the_valence_edge_eV": 3.367, "absorption_edge's_rise_eV": 1.394, "optical_mass_in_electron_masses": 0.472, "unscreened_plasma_energy_eV": 2.0}, "undoped_in_a_uniform_background": {"gap_change_eV": 0.017, "fermi_level_above_the_conduction_edge_eV": 1.312, "absorption_edge's_rise_eV": 1.337, "optical_mass_in_electron_masses": 0.463, "unscreened_plasma_energy_eV": 2.02}, "undoped_with_rigid_bands": {"fermi_level_above_the_conduction_edge_eV": 1.309, "absorption_edge's_rise_eV": 1.317, "optical_mass_in_electron_masses": 0.464, "optical_mass_by_axis": {"across c": 0.443, "along c": 0.511}, "unscreened_plasma_energy_eV": 2.01, "states_at_the_fermi_level_per_eV_cm3": 2.1e+21}}, "band_at_the_fermi_surface": {"slope_over_the_undoped_band's": 0.98, "with_only_the_seven_nearest_put_down_to_the_array": 0.98, "with_the_array's_own_slowing": 0.97, "weight_kept_percent": 96, "on_the_dopant_percent": 1.1, "mostly_in_its_shell": "d", "on_the_replaced_atom_when_undoped_percent": 1.9}, "scattering_potential_for_electrons_eV_ang3": 48.0, "dopant's_own_levels": [{"shell": "d", "lies": "in the conduction band", "mean_eV": 5.04, "range_eV": [4.79, 5.31], "filled_percent": 0, "on_the_dopant_percent": 60}], "energies_looked_at_eV": [-1.2, 5.6]}, "agreement": "The methods agree on the number of free carriers. At the undoped lattice the gap narrows in HSE06, and widens in r²SCAN, TASK and LAK. Against the rigid bands', the optical mass changes by no more than 8% in HSE06, r²SCAN, TASK and LAK."}, "run_times": ["PBEsol relaxation of a doped cell in VASP, 6 runs (63 atoms): 279 to 776 s each on 8 vCPUs (AMD EPYC, Intel Xeon).", "r²SCAN relaxation of a doped cell in VASP, 4 runs (63 atoms): 1,731 to 4,939 s each on 32 vCPUs (AMD EPYC, Intel Xeon).", "r²SCAN bands of the doped cell in VASP (63 atoms): 2,043 s on 32 vCPUs (AMD EPYC).", "r²SCAN stress of the doped cell in VASP (63 atoms): 3,623 s on 32 vCPUs (AMD EPYC).", "r²SCAN stress of the undoped cell in VASP (63 atoms): 3,792 s on 32 vCPUs (AMD EPYC).", "r²SCAN bands of the undoped cell in VASP (63 atoms): 2,263 s on 32 vCPUs (AMD EPYC).", "r²SCAN bands of the undoped cell with carriers in a uniform background in VASP (63 atoms): 2,370 s on 32 vCPUs (AMD EPYC).", "TASK bands of the doped cell in VASP (63 atoms): 13,471 s on 32 vCPUs (AMD EPYC).", "TASK bands of the undoped cell in VASP (63 atoms): 4,301 s on 32 vCPUs (AMD EPYC).", "TASK bands of the undoped cell with carriers in a uniform background in VASP (63 atoms): 6,111 s on 32 vCPUs (AMD EPYC).", "LAK bands of the doped cell in VASP (63 atoms): 1,448 s on 32 vCPUs (AMD EPYC).", "LAK bands of the undoped cell in VASP (63 atoms): 1,437 s on 32 vCPUs (Intel Xeon).", "LAK bands of the undoped cell with carriers in a uniform background in VASP (63 atoms): 2,678 s on 32 vCPUs (AMD EPYC).", "HSE06 bands of the doped cell in VASP (63 atoms): 10,304 s on 32 vCPUs (AMD EPYC).", "HSE06 bands of the undoped cell in VASP (63 atoms): 5,249 s on 32 vCPUs (AMD EPYC).", "HSE06 bands of the undoped cell with carriers in a uniform background in VASP (63 atoms): 11,354 s on 32 vCPUs (Intel Xeon)."]}